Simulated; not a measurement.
{"formula": "BaEuF5", "space_group": "C2/c", "property": "effective masses", "method": {"name": "r²SCAN without spin–orbit coupling or phonons, as the bare bands' conductivity masses, averaged over each edge's carriers at 300 K", "program": "The DFT code and BoltzTraP2 26.3.1"}, "notes": ["A carrier's mass is the harmonic mean over directions.", "The distance to the next band is the least at one k-point, among the states within 0.1 eV of the edge.", "Spin–orbit coupling on its heavy atoms can change the masses markedly.", "The moments are held in their order, which a real crystal may have lost at 300 K. Another order, even of nearly the same energy, can halve or double a heavy mass.", "Values are capped at 50 mₑ. A heavier mass is only rough, and the interpolation's noise can make it far too light.", "Coordinates of k are in the reciprocal axes of the conventional cell.", "The remaining notes are on the crystal's structure and ground state.", "r²SCAN puts Eu's filled 4f levels too high, which narrows the gap of a compound of divalent Eu or closes it, and its volume can be 5% too small. It also binds trivalent Eu too weakly, by about 0.6 eV for each Eu atom beyond its usual error, in our test against measurement.", "Beside the open 4f shell of trivalent Ce, Eu or Yb, the gap in r²SCAN usually opens at the 4f levels, and was 4 to 8 times too narrow in our tests on five oxides.", "r²SCAN can choose the wrong magnetic order, or give one to a crystal that really has none."], "caution": "Some of these results are doubtful; see the notes after them.", "values": {"electron_mass_mₑ": "over 50", "electron_masses_by_direction_mₑ": {"at 21° from the normal to the bc plane": "over 50", "at 15° from [10−1]": "over 50", "along b": "over 50"}, "electron_density_of_states_mass_mₑ": 31, "effective_density_of_conduction_states_at_300_K_per_cm3": 4.4e+21, "conduction_bottom_at": "zone-boundary point k = (0, 1, 0.5)", "distance_to_the_next_conduction_band_of_its_spin_eV": 3.74, "hole_mass_mₑ": "over 50", "hole_masses_by_direction_mₑ": {"at 17° from a": "over 50", "at 17° from the normal to the ab plane": "over 50", "along b": "over 50"}, "hole_density_of_states_mass_mₑ": 41, "effective_density_of_valence_states_at_300_K_per_cm3": 6.7e+21, "valence_top_at": "near k = (0.28, 0, 0.26)", "distance_to_the_next_valence_band_of_its_spin_eV": 0.02}, "structure": {"cell": {"a": 4.465, "b": 16.386, "c": 5.95, "beta": 92.83}, "sites": [["Ba", "4e", 0, 0.1744, 0.25], ["Eu", "4e", 0, 0.4258, 0.25], ["F", "4e", 0, 0.8813, 0.25], ["F", "8f", 0.0128, 0.3139, 0.0086], ["F", "8f", 0.2263, 0.4628, 0.5976]], "relaxed_in": "r²SCAN", "starting_structure": "a calculated one, made by putting other elements into a structure from the Materials Project or the Crystallography Open Database and relaxing it with the learned potential PET-OMat"}, "ground_state": {"method": "r²SCAN", "program": "dft", "energy_above_hull_meV_per_atom": 0, "magnetic_order": "antiferromagnetic", "kind_of_order_is_decided_in_this_method": false}, "notes_on_the_results": {"notes": ["Electrons, whose edge lies at the zone-boundary point k = (0, 1, 0.5): 140 mₑ at 21° from the normal to the bc plane, 440 at 15° from [10−1] and 1600 along b, with a harmonic mean of 300. Their density-of-states mass, with all bands and valleys, is 31.3 mₑ. At the edge's own wavevector, the next band of its spin lies 3.75 eV higher. Among the states within 0.1 eV of the edge, that vertical distance falls to about 3.74 eV.", "Holes, whose edge lies at a point near k = (0.28, 0, 0.26): 130 mₑ at 17° from a, 390 at 17° from the normal to the ab plane and 9100 along b, with a harmonic mean of 280. Their density-of-states mass, with all bands and valleys, is 41.4 mₑ. At the edge's own wavevector, the next band of its spin lies 0.08 eV lower. Among the states within 0.1 eV of the edge, that vertical distance falls to about 0.02 eV.", "HSE06 puts the valence top at Γ, so the holes' masses may differ from these.", "The gap of these bands, 1.01 eV, is well under HSE06's, 5.31, so their edges may be other states than the real ones, or have other shapes.", "The remaining notes are on the crystal's structure and ground state.", "Its Eu has a moment of about 6 μB, which marks it as trivalent, or nearly so. The real trivalent ion has no moment in its ground state, since its orbital moment, which is left out here, cancels its spin. r²SCAN also puts its one empty majority-spin 4f level at or just above the Fermi level, which closes any real gap or makes it far too narrow.", "The magnetic order is undecided, since the lowest states are too close to rank with confidence.", "The gap depends on the order: in r²SCAN and on the same k-points, another state, with a net moment of 6.0 μB per formula unit, has a gap that is 0.07 eV narrower."], "on_the_method": {"known_error": "We have no test on magnets or on bands as narrow as its electrons' and holes', whose masses depend strongly on the functional, and whose real carriers often hop as small polarons."}}, "run_times": {"this_property": ["r²SCAN single point with band energies, 4 runs (14 atoms, 200 k-points, spin-polarised): from 20 s (bands at 92 k-points) to 44 s (bands at 320 k-points) on 16 vCPUs, summing to 2.4 min.", "BoltzTraP2, band interpolation and Boltzmann transport (14 atoms, 8 bands, 92 irreducible k-points): 6 s on 4 vCPUs (Intel Xeon).", "Together these used 38 vCPU-minutes."]}}